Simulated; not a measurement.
{"material": "amorphous As₁₄Ge₁₁Se₄₈Te₂₇", "nominal_atomic_percent": {"As": 14.0, "Ge": 11.0, "Se": 48.0, "Te": 27.0}, "how_its_cells_were_made": "A learned potential (a NEP) cooled 6 melts of about 100 atoms (starting temperature 1200 K) at 0.7 K/ps, under 0.3 GPa, and another, PET-MAD, annealed them. VASP, in r²SCAN+rVV10 without spin, then relaxed each glass's atoms and volume at 0 K. The melts were cooled under a load, which was chosen to bring six trial glasses near their measured densities. So fast a quench leaves more disorder than a real glass has, and the composition may really crystallise or unmix.", "cell": "Number 1 of 6. One cell's values scatter about the glass's.", "atoms_in_the_cell": {"As": 14, "Ge": 11, "Se": 48, "Te": 27}, "structure": {"method": "A learned potential's quench, last relaxed in r²SCAN+rVV10 by our DFT code.", "cubic_cell_side_angstrom": 14.85, "positions_angstrom": {"As": [[9.21, 4.83, 9.99], [8.25, 1.42, 9.59], [6.55, 2.46, 12.5], [3.53, 6.53, 3.96], [13.4, 10.3, 0.12], [6.68, 9.51, 13.03], [5.73, 10.92, 9.99], [2.58, 12.79, 9.79], [2.43, 2.41, 10.32], [5.48, 3.02, 0.83], [0.17, 8.52, 10.25], [1.42, 9.81, 5.01], [0.62, 10.16, 13.5], [11.01, 12.97, 14.83]], "Ge": [[2.98, 13.2, 3.99], [4.11, 11.38, 1.84], [12.53, 10.69, 11.38], [4.91, 14.78, 10.92], [0.62, 5.5, 2.13], [12.72, 0.0, 5.42], [9.16, 0.2, 6.72], [14.0, 3.0, 14.78], [12.64, 0.53, 2.37], [1.91, 5.44, 9.63], [3.47, 7.72, 7.3]], "Se": [[14.29, 1.46, 13.0], [5.42, 5.49, 0.64], [2.42, 4.51, 3.34], [11.68, 1.73, 4.19], [12.67, 8.9, 9.84], [7.67, 2.61, 14.77], [10.33, 11.96, 2.08], [11.77, 3.9, 0.4], [9.66, 9.53, 8.09], [4.71, 9.73, 7.04], [1.8, 11.89, 2.33], [2.35, 4.4, 11.69], [4.72, 9.12, 1.42], [9.02, 2.42, 7.48], [14.68, 1.49, 1.63], [1.23, 7.97, 6.61], [3.33, 10.56, 10.32], [0.26, 7.94, 12.61], [10.75, 9.63, 4.48], [4.41, 5.88, 6.13], [11.1, 12.34, 10.5], [6.83, 14.77, 12.25], [8.23, 14.74, 4.55], [2.89, 14.04, 11.88], [13.4, 12.72, 0.11], [6.44, 8.71, 10.78], [1.06, 7.82, 1.72], [0.77, 4.71, 14.74], [10.99, 0.43, 0.67], [3.48, 0.49, 3.01], [10.12, 4.43, 5.02], [14.5, 0.98, 6.71], [2.22, 3.6, 8.2], [4.68, 13.6, 8.86], [13.34, 13.44, 3.56], [14.55, 6.27, 9.48], [14.73, 11.54, 11.69], [6.37, 11.81, 12.15], [10.31, 0.89, 10.72], [8.0, 14.07, 8.58], [11.2, 13.83, 6.95], [3.52, 7.16, 9.59], [9.73, 6.78, 11.36], [4.97, 11.89, 3.98], [4.89, 2.21, 10.15], [4.4, 2.47, 13.61], [11.65, 9.8, 13.43], [4.79, 12.9, 0.12]], "Te": [[12.51, 8.96, 6.06], [5.92, 5.76, 3.11], [12.24, 4.47, 11.34], [8.33, 10.86, 6.34], [8.31, 8.35, 1.91], [8.94, 6.38, 6.32], [10.89, 5.8, 8.2], [6.97, 5.63, 8.93], [13.97, 2.46, 10.6], [10.93, 7.6, 2.31], [14.24, 5.07, 5.97], [5.6, 14.68, 1.76], [1.94, 13.28, 6.33], [14.55, 11.39, 6.2], [8.13, 11.09, 1.19], [13.22, 5.08, 3.41], [6.6, 8.97, 5.43], [8.04, 6.41, 13.24], [8.92, 3.74, 2.9], [14.33, 8.9, 3.49], [6.0, 5.37, 11.62], [11.88, 6.41, 14.7], [7.03, 2.08, 4.09], [12.98, 2.98, 7.31], [10.47, 2.61, 12.54], [9.16, 10.67, 10.32], [4.24, 8.86, 13.79]]}}, "density": {"method": "The volume that VASP's r²SCAN+rVV10 gave after the learned potential's quench.", "known_error": "It was about 4% under the measured density in 32 chalcogenide glasses and films.", "g_per_cm3": 4.61}, "thermal_conductivity": {"method": "Calculated by the harmonic theory of Allen and Feldman, in r²SCAN+rVV10 without spin, by our plane-wave PAW DFT code. That relaxed the cell's atoms again at its volume, to 0.003 eV/Å, and found its force constants by perturbation theory, at 300 eV and Γ. They were interpolated to 4×4×4 wavevectors. The long-ranged forces of the Born charges are left out in this cell, where the filled and empty levels at that k-point, which may be a defect's, lie within 0.5 eV, and the levels there are smeared by 0.05 eV. A mode's diffusivity sums its couplings to the others by the heat flux, and we gave that sum's delta function a Gaussian's standard deviation of 0.33 meV, which is four spacings of the lower half of the modes. The modes have Bose–Einstein statistics, and the structure is frozen at every temperature. Anharmonicity, the long free paths of sound waves, any electrons' heat and a film's interfaces are left out.", "known_error": "It usually reads low, and it failed its check on changes. For about 35 chalcogenide glasses and films at room temperature, it gave a median of about 0.75 of the measured value, and 0.6 to 1.15 for eight in ten. Most bulk selenides read about 0.7, as did Ge₂Sb₂Te₅, the best-measured film, while one laboratory's films and two Te-rich glasses mostly read high. It followed the changes among bulk Ge–Ga–Se glasses, but among like tellurides it did worse than assuming none. Other temperatures are unchecked, and many such glasses soften or crystallise below 600 K.", "at_300_k_w_per_m_k": 0.116, "along_x_y_and_z_at_300_k_w_per_m_k": [0.109, 0.12, 0.12], "by_temperature_w_per_m_k": {"100 K": 0.11, "150 K": 0.114, "200 K": 0.115, "250 K": 0.116, "300 K": 0.116, "400 K": 0.117, "500 K": 0.117, "600 K": 0.117}}, "run_times": ["r²SCAN+rVV10 relaxation, perturbation theory and Allen–Feldman sums in our DFT code (100 atoms): 2,835 s on 16 vCPUs (AMD EPYC)."]}